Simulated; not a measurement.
{"material": "amorphous Ta₄₀Si₃₅Y₂₅ oxynitride with 29% N", "family": "silicate, aluminate and oxynitride glasses", "design": {"Al": 0, "Mg": 0, "Sr": 0, "La": 0, "Y": 25, "Sc": 0, "Ta": 40, "Ti": 0, "nitrogen": 29}, "nominal_atomic_percent": {"Ta": 14.22, "Si": 12.45, "Y": 8.89, "O": 45.75, "N": 18.69}, "method": "A learned potential (a NEP fitted to r²SCAN) cooled 16 melts of about 401 atoms from 3647 K at 7 K/ps in LAMMPS. Anions were kept from pairing in the melts, and any percentage of N in the name is of the anions. The densities and neighbours are the potential's, at 300 K, over the 16 that stayed amorphous. The mean coordination counts the anions around a cation, which lie within 2.1 Å of Si, 2.6 Å of Ta and 3 Å of Y, or 0.1 Å more for nitrogen. The neighbours are counted in the same way. The rest are means over small cells, which the potential quenched faster. r²SCAN in the DFT code relaxed the atoms without spin, in a cell whose volume the potential had set, and HSE06 was run on the result. A gap lies between a cell's highest filled and lowest empty levels at Γ, so tail and defect states count. The formation energy is from the elements' crystals and O₂ and N₂ molecules, with no correction. The quench is many orders of magnitude faster than any real melt's, and the glass has no hydrogen or pores, so a deposited film may be denser or lighter. This composition may crystallise, unmix or lose nitrogen when it is really melted.", "check_against_measurements": {"summary": "This method's density was compared with 56 measurements on bulk silicate, aluminate and oxynitride glasses, of which 23 were new after the potential's last refit. It was 4% low on average and 11% low at worst, in the only glass with Ta, and a change between two glasses was off by 3.7% (root mean square). Only one glass had Ti, and every one with nitrogen also had Mg, Sr, Sc, Y or La. The number density is the same quantity over the known mean mass, so it has the same errors. No deposited film was compared, and nor was any gap, formation energy or coordination number.", "properties": {"density": {"bar": "met", "least_change_taken_as_resolved": "8%"}, "number density": {"bar": "met", "least_change_taken_as_resolved": "8%"}}}, "density_g_per_cm3": {"mean": 5.721, "standard_error": 0.021}, "atoms_per_nm3": {"mean": 73.191, "standard_error": 0.273}, "mean_coordination": {"mean": 5.246, "standard_error": 0.013}, "formation_energy_ev_per_atom": {"mean": -2.545, "standard_error": 0.01}, "r2scan_gap_ev": {"mean": 2.804, "standard_error": 0.069}, "hse06_gap_ev": {"mean": 3.665, "standard_error": 0.076}, "each_glass_density_g_per_cm3": [5.571, 5.596, 5.734, 5.72, 5.892, 5.687, 5.771, 5.719, 5.706, 5.745, 5.775, 5.856, 5.743, 5.666, 5.658, 5.697], "neighbours": {"Si": {"O": {"number": 2.606, "distance_angstrom": 1.644}, "N": {"number": 1.401, "distance_angstrom": 1.719}}, "Ta": {"O": {"number": 3.276, "distance_angstrom": 2.025}, "N": {"number": 2.16, "distance_angstrom": 2.031}}, "Y": {"O": {"number": 5.256, "distance_angstrom": 2.373}, "N": {"number": 1.422, "distance_angstrom": 2.517}}}, "small_cells": {"asked": 6, "relaxed": 6, "with_hse06": 6, "whose_relaxation_ended_early": 0, "with_crystalline_order": 0}, "run_times": ["a learned potential's quench at 7 K/ps in LAMMPS, 4 melts to a run, 4 runs (402 atoms): 5,306 to 5,420 s each on 4 vCPUs (AMD EPYC).", "a learned potential's quench of 6 small cells in LAMMPS (82 atoms): 229 s on 4 vCPUs (AMD EPYC).", "r²SCAN relaxation, 6 runs (81 to 82 atoms): 53 to 113 s each on 16 vCPUs (AMD EPYC, Intel Xeon).", "r²SCAN single point, 6 runs (81 to 82 atoms): 9 to 17 s each on 16 vCPUs (AMD EPYC, Intel Xeon).", "HSE06 single point, 6 runs (81 to 82 atoms): 26 to 46 s each on 16 vCPUs (Intel Xeon)."]}